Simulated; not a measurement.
{"formula": "CuSeO4·5H2O", "space_group": "P-1", "property": "refractive index and optical absorption", "method": {"name": "r²SCAN+rVV10 by independent particles, moved to HSE06's gap, without excitons, local fields, phonons or spin–orbit coupling", "program": "dft", "known_error": "We have no test on magnets, and in our tests on 54 other crystals with direct gaps over 1.2 eV, it missed the refractive index measured below the gap by 3% on average."}, "notes": ["The onsets share the error of HSE06's gap. In our tests on nine magnetic oxides of copper, HSE06's gap was always wider than the measured one, by 1.4 eV on average.", "Coordinates of k are in the reciprocal axes of the conventional cell.", "The remaining notes are on the crystal's structure and ground state.", "Without a U, the gap in r²SCAN+rVV10 of a compound with moments on an open d shell can be several times too narrow.", "r²SCAN+rVV10 can choose the wrong magnetic order, or give one to a crystal that really has none."], "caution": "Some of these results are doubtful; see the notes after them.", "structure": {"cell": {"a": 6.063, "b": 6.101, "c": 10.633, "alpha": 77.19, "beta": 82, "gamma": 72.91}, "sites": [["Cu", "1a", 0, 0, 0], ["Cu", "1g", 0, 0.5, 0.5], ["H", "2i", 0.0762, 0.1883, 0.7041], ["H", "2i", 0.1281, 0.3024, 0.0851], ["H", "2i", 0.1475, 0.6377, 0.8886], ["H", "2i", 0.2279, 0.6067, 0.6477], ["H", "2i", 0.2273, 0.7802, 0.5116], ["H", "2i", 0.32, 0.1863, 0.8689], ["H", "2i", 0.3044, 0.9073, 0.3071], ["H", "2i", 0.3209, 0.177, 0.6245], ["H", "2i", 0.3412, 0.0871, 0.3805], ["H", "2i", 0.4182, 0.9032, 0.8891], ["Se", "2i", 0.3879, 0.5072, 0.2147], ["O", "2i", 0.0125, 0.727, 0.9366], ["O", "2i", 0.153, 0.2101, 0.6172], ["O", "2i", 0.1336, 0.6925, 0.5753], ["O", "2i", 0.2097, 0.7713, 0.1838], ["O", "2i", 0.2786, 0.0372, 0.889], ["O", "2i", 0.3346, 0.3821, 0.3648], ["O", "2i", 0.3439, 0.4657, 0.8004], ["O", "2i", 0.3729, 0.3437, 0.1134], ["O", "2i", 0.3762, 0.9187, 0.3813]], "relaxed_in": "r²SCAN+rVV10", "starting_structure": "a measured one from the Crystallography Open Database"}, "values": {"refractive_index_at_long_wavelengths": 1.55, "electronic_permittivity": 2.41, "refractive_index_at_589_nm": 1.56, "refractive_index_at_589_nm_by_polarisation": {"at 17° from c": 1.56, "at 18° from a": 1.56, "at 29° from b": 1.57}, "birefringence_at_long_wavelengths": 0.017, "birefringence_at_589_nm": 0.018, "abbe_number": 74, "onset_of_direct_absorption_at_1_per_μm_eV": 4.67, "onset_above_band_gap_eV": 0.04, "onset_of_direct_absorption_at_10_per_μm_eV": 6.9, "direct_absorption_at_589_nm_per_μm": 0, "efficiency_of_an_ideal_solar_cell_0.5_μm_thick_by_direct_absorption_percent": 0.0}, "measured": ["Measured: refractive index 1.565 (triclinic, at 589 nm)."], "ground_state": {"method": "r²SCAN+rVV10", "program": "dft", "energy_above_hull_meV_per_atom": 0, "magnetic_order": "ferromagnetic", "kind_of_order_is_decided_in_this_method": false}, "notes_on_the_results": {"notes": ["Every transition is moved up by 3.02 eV, which makes the least direct gap 4.66 eV, as in HSE06. The band gap in HSE06 is 4.63 eV, and without phonons nothing is absorbed between the two.", "The transition across r²SCAN+rVV10's least direct gap, at the zone-boundary point k = (0.5, 0.5, 0), is forbidden or nearly so: its Kane energy 2|p|²/m is under 0.01 eV. No transition at that point up to 3.0 eV higher has a mean Kane energy of 1 eV.", "Some polarisation reaches 1 per μm at 4.66 eV, but from 5.02 to 5.58 eV none does, and only at 6.40 eV do they all. The first polarisation lies at 44° from c and the last at 43° from a, 73° apart. In between, the strongest absorption falls back to 0.00 per μm, at 5.25 eV.", "Up to 12 eV, the mean ε₂, smoothed, has peaks of 0.59 at 7.7 eV and 2.1 at 10.0 eV.", "The shift exceeds the gap that it corrects, so the strength of the absorption near the edge is uncertain. Where that absorption is strong, the index is uncertain too, even at long wavelengths. In a magnet one shift for all transitions is crude, and those within an ion's own shell, which colour many such crystals, are missing. Local fields would lower the index and the absorption most for light polarised perpendicular to its chains.", "A weaker band lies below the main absorption, and the onset at 1 per μm may be either's.", "The remaining notes are on the crystal's structure and ground state.", "The magnetic order is undecided, since the lowest states are too close to rank with confidence."]}, "run_times": {"this_property": ["HSE06 single point with band energies (42 atoms, 24 k-points, bands at 7 k-points, spin-polarised): 1.9 min on 16 vCPUs (AMD EPYC).", "r²SCAN+rVV10 single point with independent-particle optics, 2 runs (42 atoms, 120 k-points, spin-polarised): 1.9 min (1 k-point for the optics, 54 empty bands) and 28 min (95 empty bands) on 16 vCPUs (AMD EPYC).", "Together these used 8.5 vCPU-hours."]}}